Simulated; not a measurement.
{"formula": "Na2ZnS2", "space_group": "P2_1/c", "property": "electric field gradients and quadrupole couplings", "method": {"name": "r²SCAN", "program": "dft", "known_error": "In our tests on 74 crystals, 83 quadrupole couplings of various elements lay typically 10% from the measured ones, and within 25% four times in five, though small ones can be far off."}, "notes": ["The gradients are for atoms at rest. Vzz is the tensor's principal value of largest size. A coupling is the size of eQVzz/h, for the isotope's tabulated quadrupole moment Q (Stone, IAEA, INDC(NDS)-0833, 2021). A site's number counts its element's sites in the structure's order.", "The remaining notes are on the crystal's structure and ground state.", "The gap in r²SCAN is typically 20 to 30% too narrow, by our tests."], "structure": {"cell": {"a": 8.817, "b": 7.032, "c": 6.821, "beta": 93.89}, "sites": [["Na", "4e", 0.0508, 0.2365, 0.0114], ["Na", "4e", 0.3232, 0.6718, 0.9516], ["Zn", "4e", 0.3718, 0.0954, 0.8457], ["S", "4e", 0.146, 0.543, 0.2477], ["S", "4e", 0.4123, 0.1116, 0.1956]], "relaxed_in": "r²SCAN", "starting_structure": "a calculated one from the Alexandria database"}, "values": {"sites": {"Na1": {"Vzz_1e21_V_per_m2": -0.97, "asymmetry": 0.3, "Vzz_axis": "at 16° to its shortest bond (to S)", "isotope": "23Na", "quadrupole_coupling_size_MHz": 2.45, "highest_NQR_line_MHz": 1.24}, "Na2": {"Vzz_1e21_V_per_m2": 0.88, "asymmetry": 0.71, "Vzz_axis": "at 84° to its shortest bond (to S)", "isotope": "23Na", "quadrupole_coupling_size_MHz": 2.2, "highest_NQR_line_MHz": 1.19}, "Zn": {"Vzz_1e21_V_per_m2": -4.13, "asymmetry": 0.76, "isotope": "67Zn", "quadrupole_coupling_size_MHz": 12.2, "highest_NQR_line_MHz": 3.35}, "S1": {"Vzz_1e21_V_per_m2": 6.61, "asymmetry": 0.14, "isotope": "33S", "quadrupole_coupling_size_MHz": 11.1, "highest_NQR_line_MHz": 5.56}, "S2": {"Vzz_1e21_V_per_m2": -6.09, "asymmetry": 0.69, "isotope": "33S", "quadrupole_coupling_size_MHz": 10.2, "highest_NQR_line_MHz": 5.5}}}, "ground_state": {"method": "r²SCAN", "program": "dft", "energy_above_hull_meV_per_atom": 5, "magnetic_order": "none"}, "run_times": {"this_property": ["r²SCAN single point with electric field gradients (20 atoms, 96 k-points): 15 s on 16 vCPUs (Intel Xeon)."]}}